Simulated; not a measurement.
{"formula": "Mg3Cu2Zn2P4", "space_group": "P-3m1", "property": "dielectric response", "method": {"name": "r²SCAN perturbation theory, at 0 K", "program": "dft", "known_error": "In our tests against measurements, in r²SCAN, electronic permittivities were typically 5% off (81 crystals)."}, "notes": ["HSE06, or a U, can also open a gap in a crystal that is really a metal, and an insulator's response then doesn't apply to it."], "caution": "Some of these results are doubtful; see the notes after them.", "structure": {"cell": {"a": 3.911, "c": 13.509}, "sites": [["Mg", "1a", 0, 0, 0], ["Mg", "2c", 0, 0, 0.2588], ["Cu", "2d", "1/3", "2/3", 0.1335], ["Zn", "2d", "1/3", "2/3", 0.5643], ["P", "2d", "1/3", "2/3", 0.3769], ["P", "2d", "1/3", "2/3", 0.8705]], "relaxed_in": "r²SCAN", "starting_structure": "a calculated one from the Open Quantum Materials Database"}, "values": {"static_permittivity": null, "electronic_permittivity": null, "ionic_permittivity": null, "refractive_index": null, "principal_refractive_indices": null, "birefringence": null, "reflectance_below_the_gap": null, "electronic_polarisability_Å3_per_formula_unit": null, "static_permittivity_tensor": null, "electronic_permittivity_tensor": null, "born_charges_e": null, "infrared_active_frequencies_cm-1": null, "permittivity_that_each_adds": null, "other_optical_frequencies_cm-1": null, "highest_polar_longitudinal_frequency_cm-1": null}, "ground_state": {"method": "r²SCAN", "program": "dft", "energy_above_hull_meV_per_atom": 27, "magnetic_order": "none"}, "notes_on_the_results": {"notes": ["No permittivity is given. In r²SCAN the crystal has no gap, so it screens a steady field completely.", "The crystal has no gap in r²SCAN, and a separate run found one of 0.15 eV in HSE06.", "The remaining notes are on the crystal's structure and ground state.", "The ground state's bands, in r²SCAN, touch or overlap only slightly, and that functional can close a real gap."]}}